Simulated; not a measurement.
{"formula": "CaSnF6", "space_group": "Fm-3m", "property": "shifts of the vibrations at Γ with pressure", "method": {"name": "harmonic modes at Γ, from force constants by perturbation theory in r²SCAN, in cells with 2% less and more volume, with the shape and atoms relaxed", "program": "The DFT code, with our own scripts for the modes and their slopes", "known_error": "In our tests on 14 insulators without moments, half of 62 measured slopes, all under 10 cm⁻¹ per GPa, were met within 0.4, and nine in ten within 1.1."}, "notes": ["A Grüneisen parameter is −d ln ν/d ln V, and a slope is that times the frequency over the bulk modulus, both at zero pressure and 0 K.", "A line whose frequency is imaginary or zero is given no shift.", "In our tests, two codes' Grüneisen parameters differed by up to 0.15 for lines above 170 cm⁻¹, and mostly by up to 0.4 for those from 90 to 150, and none under 90 was compared. For a line near 90 cm⁻¹ that pressure softens fast, they were −5.9 and −4.4.", "Polar modes are taken at their transverse frequencies.", "A negative frequency is an imaginary one.", "The values leave out spin–orbit coupling.", "The remaining notes are on the crystal's structure and ground state.", "The gap of a halide in r²SCAN is typically 25 to 35% too narrow, by our tests."], "caution": "Some of these results are doubtful; see the notes after them.", "values": {"highest_mode_slope_cm-1_per_GPa": 12.3, "highest_mode_gruneisen_parameter": 1.2, "least_gruneisen_parameter_of_modes_from_50_cm-1": -1.6, "modes": [{"frequency_cm-1": -23, "symmetry": "T1g", "allowed_in": "neither Raman nor infrared", "gruneisen_parameter": null, "slope_cm-1_per_GPa": null, "kinetic_energy_and_motion": "F 100%; turns SnF₆ groups"}, {"frequency_cm-1": 137, "symmetry": "T2u", "allowed_in": "neither Raman nor infrared", "gruneisen_parameter": -1.6, "slope_cm-1_per_GPa": -3.6, "kinetic_energy_and_motion": "F 100%; bends SnF₆ groups"}, {"frequency_cm-1": 190, "symmetry": "T1u", "allowed_in": "infrared", "gruneisen_parameter": -0.48, "slope_cm-1_per_GPa": -1.5, "kinetic_energy_and_motion": "F 65%, Ca 28%; bends SnF₆ groups"}, {"frequency_cm-1": 232, "symmetry": "T2g", "allowed_in": "Raman", "gruneisen_parameter": -0.17, "slope_cm-1_per_GPa": -0.6, "kinetic_energy_and_motion": "F 100%; bends SnF₆ groups"}, {"frequency_cm-1": 283, "symmetry": "T1u", "allowed_in": "infrared", "gruneisen_parameter": 1.82, "slope_cm-1_per_GPa": 8.4, "kinetic_energy_and_motion": "Ca 57%, Sn 34%"}, {"frequency_cm-1": 493, "symmetry": "Eg", "allowed_in": "Raman", "gruneisen_parameter": 1.72, "slope_cm-1_per_GPa": 13.7, "kinetic_energy_and_motion": "F 100%; stretches Sn–F antisymmetrically"}, {"frequency_cm-1": 568, "symmetry": "T1u", "allowed_in": "infrared", "gruneisen_parameter": 1.44, "slope_cm-1_per_GPa": 13.2, "kinetic_energy_and_motion": "F 84%, Sn 15%; stretches Sn–F antisymmetrically"}, {"frequency_cm-1": 629, "symmetry": "A1g", "allowed_in": "Raman", "gruneisen_parameter": 1.2, "slope_cm-1_per_GPa": 12.3, "kinetic_energy_and_motion": "F 100%; stretches Sn–F symmetrically"}], "bulk_modulus_GPa": 62}, "structure": {"cell": {"a": 8.427}, "sites": [["Ca", "4a", 0, 0, 0], ["Sn", "4b", 0.5, 0.5, 0.5], ["F", "24e", 0.2664, 0, 0]], "relaxed_in": "r²SCAN", "starting_structure": "a calculated one from the Materials Project"}, "ground_state": {"method": "r²SCAN", "program": "dft", "energy_above_hull_meV_per_atom": 0, "magnetic_order": "none"}, "notes_on_the_results": {"notes": ["The lowest frequency is too near zero to tell whether the crystal would distort, since for such a vibration a real one under 29 cm⁻¹ can't be told from an imaginary one.", "Its harmonic spectrum, by frozen waves, has a mode of 23i cm⁻¹ at Γ, so the crystal may distort at 0 K, and all of this is for the undistorted structure."]}, "run_times": {"this_property": ["r²SCAN relaxation in a fixed cell, 3 runs (8 atoms, 7×7×7 k-mesh): from 16 s (1 step) to 18 s (3 steps) on 4 vCPUs (Intel Xeon), summing to 52 s.", "r²SCAN DFPT Γ-point phonons with their ground state, 3 runs (8 atoms, 4×4×4 k-mesh): 48 to 49 s each on 4 vCPUs (Intel Xeon), summing to 2.4 min.", "Together these used 13 vCPU-minutes."]}}